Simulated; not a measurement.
{"formula": "Cs2BaCu3F12", "space_group": "C2/m", "property": "Bader charges", "method": {"name": "r²SCAN, with Bader's analysis of the density", "program": "our DFT code", "known_error": "In our tests on over 100 crystals, our DFT code's and VASP's mean charges of an element differed by 0.01 e in the median, and by about 0.3 e at most, in perchlorates, where our DFT code's match a calculation with all the electrons."}, "notes": ["Sites are numbered by element in the order of the structure's list, and are given only where an element's atoms differ by 0.05 e or more.", "A Bader charge is not an oxidation state: in a salt it's usually smaller, and in an alloy it also counts how the atoms share the space.", "Our own script averages the atoms' charges, and gives any maximum of the density on a bond between two like atoms of a non-metal or metalloid to those atoms.", "Electrons between the atoms, as in an electride, count as an atom's unless the density has a maximum there.", "The remaining notes are on the crystal's structure and ground state.", "Without a U, r²SCAN can turn an insulating oxide or halide with moments into a metal.", "r²SCAN can give a metal moments that are too large, or that the real one lacks, and can choose the wrong order."], "caution": "The crystal's structure or ground state is in some doubt; see the notes after the results.", "values": {"mean_charges_e": {"Cs": 0.94, "Ba": 1.74, "Cu": 1.66, "F": -0.72}, "charges_of_unlike_sites_e": {"Cu1": 1.7, "Cu2": 1.64}, "mean_basin_volumes_Å3": {"Cs": 35.1, "Ba": 23.3, "Cu": 7.4, "F": 14.4}}, "structure": {"cell": {"a": 12.573, "b": 7.539, "c": 7.476, "beta": 125.39}, "sites": [["Cs", "4i", 0.4035, 0, 0.6331], ["Ba", "2a", 0, 0, 0], ["Cu", "2c", 0, 0, 0.5], ["Cu", "4e", 0.25, 0.25, 0], ["F", "4i", 0.1192, 0, 0.4277], ["F", "4i", 0.2664, 0, 0.1019], ["F", "8j", 0.0945, 0.1844, 0.717], ["F", "8j", 0.1422, 0.2886, 0.0908]], "relaxed_in": "r²SCAN", "starting_structure": "a calculated one from the Alexandria database"}, "ground_state": {"method": "r²SCAN", "program": "our DFT code", "energy_above_hull_meV_per_atom": 6, "magnetic_order": "antiferromagnetic", "kind_of_order_is_decided_in_this_method": false}, "notes_on_the_results": {"notes": ["The remaining notes are on the crystal's structure and ground state.", "The crystal's relaxation began in space group R-3m with 18 atoms in the primitive cell, and didn't keep that symmetry.", "The magnetic order is undecided, since the lowest states are too close to rank with confidence.", "A non-collinear magnetic order, of which none was calculated, is likely to be lower.", "The ground state's Fermi level lies about 0.5 eV above a gap of about 0.4 eV, with 2 electrons between them for every 36 atoms."]}, "run_times": {"this_property": ["Our DFT code, r²SCAN single point with Bader charges (36 atoms, 200 k-points, spin-polarised): 6.2 min on 16 vCPUs (Intel Xeon)."]}}